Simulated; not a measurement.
{"reaction": "TaCl2(OiPr)3 → TaCl(OiPr)3 + Cl", "what": "Loss of Cl from dichlorotriisopropoxotantalum as a radical, in the gas", "ligands": {"OiPr": "isopropoxo"}, "about": "Each species is calculated as one uncharged molecule in vacuum, in its lowest form found, whatever its form in a real solid, liquid or vapour. Molecules are chosen to fill series, and some have never been made.", "series": ["Loss of Cl from TaCl2Z3 as a radical, in the gas", "Loss of Cl from TaClₙ(OiPr)₅₋ₙ as a radical, in the gas"], "method": {"program": "The DFT code, in Gaussian basis sets, with all electrons and scalar relativity (X2C).", "structures": "Shapes, conformers and spins were searched with the learned potential OrbMol-v2. The lowest few of each spin were then relaxed in PBE0-D3(BJ), which also gave the harmonic vibrations. That used x2c-TZVPPall on C and H, and the energies' basis on other atoms.", "energies": "Single points on those structures, each with a search for lower electronic states, in x2c-TZVPPall (quadruple zeta from K on) with added diffuse functions, and with no counterpoise correction. Open shells are unrestricted, and so is a singlet where that lowers it. Each species has the spin that is lowest in ωB97M-V, which is the main method. ωB97M(2) is a double hybrid. Its second-order term can fail badly for a partly filled d shell, above all in the first row.", "thermal_terms": "An ideal gas at 1 bar, of rigid rotors with PBE0-D3(BJ)'s unscaled harmonic vibrations. The entropy of modes under about 100 cm⁻¹ is damped by Grimme's formula. Only one conformer counts, so entropies and free energies of floppy molecules are rough. All the methods share these terms, and the spin–orbit shift.", "charges_and_bond_orders": "Intrinsic charges and spin populations come from the DFT code's own form of intrinsic atomic orbitals, and bond orders are Wiberg–Mayer indices in similar orbitals.", "spin_orbit_coupling": "Its shift is that of self-consistent two-component PBE0, in a triple-zeta basis with spin–orbit core potentials on heavy atoms. A light degenerate radical has its first-order lowering instead, and a free F, Cl or Br atom has its hydride's shift plus that lowering (an atom's from the DFT code's built-in PBE atom)."}, "check_against_measurements": "On 30 measured transition metals' bond enthalpies (nearly all to F, Cl or methyl, and none of them to Zr or Hf), ωB97M-V is off by a mean of 18 kJ/mol (4.8%), and passes the marks that were set beforehand. Its changes between like molecules are 23% off, and 47 of the 49 clear ones have the right sign. The other methods' mean errors are PBE0-D3(BJ) 3.7%, r²SCAN-D4 6.2%, ωB97M(2) 5.3%, CCSD(T) 3.8% on 25. CCSD(T)'s leaves out 1 case with a free Cu atom or opposed spins, withheld by a rule made after this check showed that such values can be far off.", "check_of_the_search": "Of 139 random reactions that were searched again, with 2.5 times the effort and other random starts, 0 of 263 species and 2 of 32 saddles came out over 4 kJ/mol lower. The largest fall in a barrier was 41 kJ/mol (13%). The reaction enthalpies moved by a mean of 0.1 kJ/mol (0.04%). That leaves out 1 whose repeat hadn't ended.", "products_less_reactants": {"enthalpy_at_298_K_kJ_per_mol": {"ωB97M-V": 435.6, "PBE0-D3(BJ)": 435.9, "r²SCAN-D4": 443.0, "ωB97M(2)": 443.4}, "agreement": "The 4 values agree on its sign. They span 8 kJ/mol, or 2% of ωB97M-V's.", "its_parts_kJ_per_mol": {"ωB97M-V electronic energy": 443.4, "spin–orbit shift": -4.7, "PBE0-D3(BJ) zero-point energy": -4.7, "heating to 298 K": 1.6}, "PBE0-D3(BJ)_entropy_at_298_K_J_per_mol_K": 147, "ωB97M-V_Gibbs_energy_at_1_bar_kJ_per_mol": {"298 K": 392, "500 K": 361, "700 K": 331}, "D3(BJ)_dispersion's_part_of_PBE0's_value_kJ_per_mol": 8.5}, "the_broken_bond_in_PBE0-D3(BJ)": {"ligand": "Cl", "distances_Å": {"Ta–Cl": 2.426}, "bond_order": 0.68, "relaxed_force_constant_N_per_m": 142, "ligand's_intrinsic_charge_e": -0.48, "ligand's_Bader_charge_e": -0.66, "electronic_energy_to_part_the_unrelaxed_fragments_kJ_per_mol": 530, "their_relaxation_afterwards_kJ_per_mol": {"the rest": -87, "the ligand": 0}}, "ceilings_on_the_rate": {"method": "A rough ceiling, as no path was searched: the equilibrium constant, times the rate at which the two products would rejoin if every collision of hard spheres 5 Å across did so, and at most kT/h. A barrier to rejoining, a change of spin or the need to line up makes the real rate lower, perhaps by powers of ten. It's the forward rate alone, in the high-pressure limit, so a small molecule at a reactor's pressure can be far slower, and a surface far faster. The rates aren't checked against measurements, and an error of 10 kJ/mol changes one 8-fold at 300 °C. The methods share their entropies, whose error can be tenfold too, and isn't in the spread.", "200 °C": {"log10_of_the_rate_per_s": {"ωB97M-V": -30.5, "PBE0-D3(BJ)": -30.6, "r²SCAN-D4": -31.3, "ωB97M(2)": -31.4}, "spread_across_methods_in_powers_of_ten": 0.9, "in_ωB97M-V": {"set_by": "the products' parting", "ΔH_kJ_per_mol": 435, "log10_of_the_prefactor_of_exp(−ΔH/RT)_per_s": 17.5}}, "300 °C": {"log10_of_the_rate_per_s": {"ωB97M-V": -22.1, "PBE0-D3(BJ)": -22.2, "r²SCAN-D4": -22.8, "ωB97M(2)": -22.9}, "spread_across_methods_in_powers_of_ten": 0.7, "in_ωB97M-V": {"set_by": "the products' parting", "ΔH_kJ_per_mol": 435, "log10_of_the_prefactor_of_exp(−ΔH/RT)_per_s": 17.5}}, "400 °C": {"log10_of_the_rate_per_s": {"ωB97M-V": -16.3, "PBE0-D3(BJ)": -16.3, "r²SCAN-D4": -16.8, "ωB97M(2)": -16.9}, "spread_across_methods_in_powers_of_ten": 0.6, "in_ωB97M-V": {"set_by": "the products' parting", "ΔH_kJ_per_mol": 435, "log10_of_the_prefactor_of_exp(−ΔH/RT)_per_s": 17.5}}}, "species": [{"species": "TaCl2(OiPr)3", "name": "dichlorotriisopropoxotantalum", "formula": "C9H21Cl2O3Ta", "spin": "singlet", "starts_relaxed": {"by the learned potential": 60, "by DFT, until clearly higher": 3}, "in_PBE0-D3(BJ)": {"bonds_to_the_centre": [{"ligand": "Cl", "count": 1, "distances_Å": {"Ta–Cl": 2.426}, "bond_order": 0.68, "relaxed_force_constant_N_per_m": 142, "ligand's_intrinsic_charge_e": -0.48}, {"ligand": "Cl", "count": 1, "distances_Å": {"Ta–Cl": 2.353}, "bond_order": 0.8, "relaxed_force_constant_N_per_m": 204, "ligand's_intrinsic_charge_e": -0.41}, {"ligand": "OiPr", "count": 3, "distances_Å": {"Ta–O": 1.849}, "bond_order": 1.08, "relaxed_force_constant_N_per_m": 434, "ligand's_intrinsic_charge_e": -0.25}], "angles_degrees": {"Cl–Ta–Cl": [180], "Cl–Ta–O": [86, 94], "O–Ta–O": [119, 120]}, "centre's_charge_e": {"intrinsic": 1.66, "Bader": 2.89}, "dipole_moment_D": 1.78, "highest_filled_level_eV": -8.17, "orbital_gap_eV": 6.73, "zero_point_energy_kJ_per_mol": 780.6, "entropy_at_298_K_J_per_mol_K": 661, "strongest_harmonic_infrared_bands_[cm⁻¹,km/mol]": [[606, 172], [1047, 830], [1152, 732], [1193, 192], [3137, 128]], "atoms_Å": "Ta 0.000 0.000 0.000; Cl 0.411 -2.107 1.130; Cl -0.398 2.045 -1.093; C -2.946 -0.193 2.520; C -2.763 -0.923 1.208; C -4.033 -1.010 0.392; O -1.777 -0.257 0.441; H -3.290 0.828 2.344; H -3.684 -0.707 3.138; H -2.005 -0.157 3.071; H -2.371 -1.928 1.401; H -4.416 -0.012 0.175; H -3.850 -1.524 -0.552; H -4.796 -1.563 0.944; C 2.228 -1.672 -3.110; C 1.070 -1.997 -2.194; C -0.132 -2.552 -2.926; O 0.692 -0.819 -1.506; H 3.062 -1.258 -2.544; H 1.925 -0.942 -3.864; H 2.569 -2.575 -3.619; H 1.389 -2.710 -1.424; H -0.495 -1.833 -3.663; H 0.134 -3.475 -3.443; H -0.937 -2.773 -2.224; C 1.987 1.680 3.262; C 2.145 0.580 2.237; C 3.507 0.569 1.580; O 1.151 0.742 1.243; H 2.712 1.549 4.068; H 0.986 1.663 3.694; H 2.150 2.656 2.803; H 1.956 -0.395 2.701; H 4.286 0.418 2.329; H 3.572 -0.240 0.850; H 3.693 1.517 1.072"}}, {"species": "TaCl(OiPr)3", "name": "chlorotriisopropoxotantalum", "formula": "C9H21ClO3Ta", "spin": "doublet", "⟨S²⟩_in_ωB97M-V": 0.752, "starts_relaxed": {"by the learned potential": 48, "by DFT, until clearly higher": 2}, "in_PBE0-D3(BJ)": {"bonds_to_the_centre": [{"ligand": "Cl", "count": 1, "distances_Å": {"Ta–Cl": 2.35}, "bond_order": 0.83, "relaxed_force_constant_N_per_m": 190, "ligand's_intrinsic_charge_e": -0.45}, {"ligand": "OiPr", "count": 3, "distances_Å": {"Ta–O": 1.873}, "bond_order": 1.02, "relaxed_force_constant_N_per_m": 411, "ligand's_intrinsic_charge_e": -0.31}], "angles_degrees": {"Cl–Ta–O": [93, 95, 139], "O–Ta–O": [99, 100, 142]}, "centre's_charge_e": {"intrinsic": 1.37, "Bader": 2.44}, "centre's_intrinsic_spin_population": 0.95, "dipole_moment_D": 3.07, "highest_filled_level_eV": -4.71, "orbital_gap_eV": 3.5, "zero_point_energy_kJ_per_mol": 775.9, "entropy_at_298_K_J_per_mol_K": 643, "strongest_harmonic_infrared_bands_[cm⁻¹,km/mol]": [[567, 109], [1033, 443], [1171, 856], [1192, 196], [3132, 194]], "atoms_Å": "Ta 0.000 0.000 0.000; Cl 0.874 -1.861 -1.137; C -2.033 -1.673 2.544; C -2.547 -1.559 1.123; C -3.907 -0.895 1.052; O -1.643 -0.836 0.329; H -2.721 -2.261 3.155; H -1.937 -0.681 2.992; H -1.056 -2.159 2.563; H -2.616 -2.564 0.688; H -4.238 -0.810 0.017; H -3.862 0.107 1.483; H -4.647 -1.477 1.605; C 3.830 -0.388 1.127; C 2.590 0.158 1.805; C 2.029 -0.801 2.837; O 1.624 0.447 0.823; H 4.615 -0.576 1.862; H 4.205 0.323 0.390; H 3.596 -1.323 0.615; H 2.836 1.108 2.296; H 1.124 -0.394 3.292; H 1.785 -1.757 2.367; H 2.758 -0.984 3.627; C -2.767 2.275 -1.247; C -1.284 2.583 -1.275; C -0.691 2.462 -2.663; O -0.601 1.729 -0.383; H -2.950 1.260 -1.609; H -3.156 2.350 -0.232; H -3.314 2.974 -1.882; H -1.122 3.602 -0.905; H 0.379 2.672 -2.644; H -1.171 3.166 -3.346; H -0.838 1.451 -3.052"}}, {"species": "Cl", "name": "chlorine atom", "formula": "Cl", "smiles": "[Cl]", "spin": "doublet", "⟨S²⟩_in_ωB97M-V": 0.752}], "run_times": ["search over shapes, conformers and spins, with the learned potential OrbMol-v2, 2 runs (35 to 36 atoms): 405 to 972 s each on 4 vCPUs (AMD EPYC).", "PBE0-D3(BJ) relaxations and vibrations, in the DFT code, 2 runs (35 to 36 atoms): 1,262 to 2,039 s each on 16 vCPUs (AMD EPYC).", "single points in four functionals, with PBE0's charges and bond orders, in the DFT code, 2 runs (35 to 36 atoms): 256 to 434 s each on 16 vCPUs (AMD EPYC).", "PBE0-D3(BJ) relaxations and vibrations, in the DFT code (1 atoms): 5 s on 4 vCPUs (Intel Xeon).", "single points in four functionals, with PBE0's charges and bond orders, in the DFT code (1 atoms): 7 s on 4 vCPUs (Intel Xeon).", "PBE0 single points without and with spin–orbit coupling, in the DFT code, 2 runs (35 to 36 atoms): 36 to 210 s each on 16 vCPUs (AMD EPYC).", "PBE0 single points without and with spin–orbit coupling, in the DFT code (2 atoms): 3 s on 4 vCPUs (AMD EPYC).", "PBE0-D3(BJ) single points of the two unrelaxed fragments, in the DFT code (35 atoms): 46 s on 16 vCPUs (AMD EPYC)."]}